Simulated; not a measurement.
{"series": "Ions by the loss of allyl from MCp(allyl), in the gas", "what_changes": "the central atom, M", "about": "These values are gathered from the members' own records, and the series may have further members that aren't given here. A pair of members is compared in the methods that have both. The methods disagree on it if two put it in opposite orders, each by more than any stated margin, and it's otherwise too close to tell if one is within that margin. Signs are counted likewise. A percentage is null where the mean size is within the margin. Agreement between methods doesn't show that they're right.", "quantities": [{"quantity": "the threshold at 0 K of dissociative attachment, with the electron on what is lost, in eV", "methods_and_checks": ["A threshold is the least energy that an electron has to bring for the parts at rest, with no barrier or resonance calculated, and a negative one means that the step gives out energy. Single points in PySCF, in a triple-zeta basis with diffuse functions (quadruple zeta for CCSD(T)), on ωB97X-D3(BJ) structures, with a shared spin–orbit shift and, unless the value is vertical, zero-point energy. A member may never have been made. Each ion has the lowest form that any start reached. Other isomers weren't searched for, and may lie lower. Thresholds of attachment aren't checked against measurements."], "members": [{"member": "e⁻ + MoCp(allyl) → MoCp + allyl⁻", "note": "The methods disagree on the spin of MoCp(allyl): the singlet is lower in B2GP-PLYP-D3(BJ), by up to 0.10 eV. The relaxed MoCp(allyl) is taken as the triplet in every method.", "ωB97M-V": 3.27, "PBE0-D3(BJ)": 3.21, "r²SCAN-D4": 3.09, "B2GP-PLYP-D3(BJ)": 3.45}, {"member": "e⁻ + RuCp(allyl) → RuCp + allyl⁻", "ωB97M-V": 3.3, "PBE0-D3(BJ)": 3.4, "r²SCAN-D4": 3.52, "B2GP-PLYP-D3(BJ)": 3.63}, {"member": "e⁻ + NiCp(allyl) → NiCp + allyl⁻", "ωB97M-V": 2.33, "PBE0-D3(BJ)": 2.48, "r²SCAN-D4": 3.16, "B2GP-PLYP-D3(BJ)": 2.89}, {"member": "e⁻ + PdCp(allyl) → PdCp + allyl⁻", "note": "ωB97M-V is 0.53 eV from CCSD(T) for this value, so the main value is unsure. PdCp keeps 1 imaginary mode, of up to 122i cm⁻¹, which pushing the atoms that way didn't remove.", "ωB97M-V": 2.3, "PBE0-D3(BJ)": 2.53, "r²SCAN-D4": 2.76, "B2GP-PLYP-D3(BJ)": 2.89, "CCSD(T)": 2.83}], "agreement": {"margin": 0.05, "all methods": {"on_each_member's_sign": {"agree": 4, "disagree": 0}, "on_each_pair's_order": {"agree": 3, "disagree": 1, "too_close_to_tell": 2}}, "PBE0-D3(BJ) against ωB97M-V": {"on_each_member's_sign": {"agree": 4, "disagree": 0}, "on_each_pair's_order": {"agree": 4, "disagree": 0, "too_close_to_tell": 2}, "mean_difference": 0.105, "mean_absolute_difference_as_percent_of_the_mean_size": 4.8, "mean_absolute_difference_in_changes_between_members_as_percent_of_their_mean_size": 23.4}, "r²SCAN-D4 against ωB97M-V": {"on_each_member's_sign": {"agree": 4, "disagree": 0}, "on_each_pair's_order": {"agree": 3, "disagree": 1, "too_close_to_tell": 2}, "mean_difference": 0.333, "mean_absolute_difference_as_percent_of_the_mean_size": 15.1, "mean_absolute_difference_in_changes_between_members_as_percent_of_their_mean_size": 83.0}, "B2GP-PLYP-D3(BJ) against ωB97M-V": {"on_each_member's_sign": {"agree": 4, "disagree": 0}, "on_each_pair's_order": {"agree": 4, "disagree": 0, "too_close_to_tell": 2}, "mean_difference": 0.415, "mean_absolute_difference_as_percent_of_the_mean_size": 14.8, "mean_absolute_difference_in_changes_between_members_as_percent_of_their_mean_size": 37.1}}}, {"quantity": "the threshold at 0 K of dissociative ionisation, in eV", "methods_and_checks": ["A threshold is the least energy that an electron has to bring for the parts at rest, with no barrier or resonance calculated, and a negative one means that the step gives out energy. Single points in PySCF, in a triple-zeta basis with diffuse functions (quadruple zeta for CCSD(T)), on ωB97X-D3(BJ) structures, with a shared spin–orbit shift and, unless the value is vertical, zero-point energy. A member may never have been made. Each ion has the lowest form that any start reached. Other isomers weren't searched for, and may lie lower. The check that follows covers only the members that are marked as within it. On 16 measured thresholds of dissociative ionisation (of halomethanes, three hydrides and three carbonyls), ωB97M-V is off by a mean of 0.25 eV (2.1%), which passes the limit of 3% that was set beforehand, as do its trends."], "members": [{"member": "e⁻ + MoCp(allyl) → MoCp⁺ + allyl + 2 e⁻", "note": "The methods disagree on the spin of MoCp(allyl): the singlet is lower in B2GP-PLYP-D3(BJ), by up to 0.10 eV. The relaxed MoCp(allyl) is taken as the triplet in every method.", "ωB97M-V": 9.5, "PBE0-D3(BJ)": 9.4, "r²SCAN-D4": 9.36, "B2GP-PLYP-D3(BJ)": 9.55}, {"member": "e⁻ + RuCp(allyl) → RuCp⁺ + allyl + 2 e⁻", "ωB97M-V": 9.53, "PBE0-D3(BJ)": 9.53, "r²SCAN-D4": 9.6, "B2GP-PLYP-D3(BJ)": 9.7}, {"member": "e⁻ + NiCp(allyl) → NiCp⁺ + allyl + 2 e⁻", "note": "The double hybrid lies 0.65 eV outside the other functionals' range for this value. Either side may be wrong, as where one determinant describes a species badly. ", "ωB97M-V": 9.74, "PBE0-D3(BJ)": 9.65, "r²SCAN-D4": 10.11, "B2GP-PLYP-D3(BJ)": 10.76}, {"member": "e⁻ + PdCp(allyl) → PdCp⁺ + allyl + 2 e⁻", "note": "ωB97M-V is 0.47 eV from CCSD(T) for this value, so the main value is unsure.", "ωB97M-V": 9.77, "PBE0-D3(BJ)": 9.75, "r²SCAN-D4": 9.81, "B2GP-PLYP-D3(BJ)": 10.11, "CCSD(T)": 10.24}], "agreement": {"margin": 0.05, "all methods": {"on_each_member's_sign": {"agree": 4, "disagree": 0}, "on_each_pair's_order": {"agree": 4, "disagree": 1, "too_close_to_tell": 1}}, "PBE0-D3(BJ) against ωB97M-V": {"on_each_member's_sign": {"agree": 4, "disagree": 0}, "on_each_pair's_order": {"agree": 4, "disagree": 0, "too_close_to_tell": 2}, "mean_difference": -0.0525, "mean_absolute_difference_as_percent_of_the_mean_size": 0.5, "mean_absolute_difference_in_changes_between_members_as_percent_of_their_mean_size": 36.3}, "r²SCAN-D4 against ωB97M-V": {"on_each_member's_sign": {"agree": 4, "disagree": 0}, "on_each_pair's_order": {"agree": 4, "disagree": 0, "too_close_to_tell": 2}, "mean_difference": 0.085, "mean_absolute_difference_as_percent_of_the_mean_size": 1.6, "mean_absolute_difference_in_changes_between_members_as_percent_of_their_mean_size": 152.9}, "B2GP-PLYP-D3(BJ) against ωB97M-V": {"on_each_member's_sign": {"agree": 4, "disagree": 0}, "on_each_pair's_order": {"agree": 4, "disagree": 0, "too_close_to_tell": 2}, "mean_difference": 0.395, "mean_absolute_difference_as_percent_of_the_mean_size": 4.1, "mean_absolute_difference_in_changes_between_members_as_percent_of_their_mean_size": 302.0}}}, {"quantity": "the threshold at 0 K of dissociative attachment, with the electron on what remains, in eV", "methods_and_checks": ["A threshold is the least energy that an electron has to bring for the parts at rest, with no barrier or resonance calculated, and a negative one means that the step gives out energy. Single points in PySCF, in a triple-zeta basis with diffuse functions (quadruple zeta for CCSD(T)), on ωB97X-D3(BJ) structures, with a shared spin–orbit shift and, unless the value is vertical, zero-point energy. A member may never have been made. Each ion has the lowest form that any start reached. Other isomers weren't searched for, and may lie lower. Thresholds of attachment aren't checked against measurements."], "members": [{"member": "e⁻ + MoCp(allyl) → MoCp⁻ + allyl", "note": "The methods disagree on the spin of MoCp(allyl): the singlet is lower in B2GP-PLYP-D3(BJ), by up to 0.10 eV. The relaxed MoCp(allyl) is taken as the triplet in every method.", "ωB97M-V": 2.81, "PBE0-D3(BJ)": 2.64, "r²SCAN-D4": 2.37, "B2GP-PLYP-D3(BJ)": 2.97}, {"member": "e⁻ + RuCp(allyl) → RuCp⁻ + allyl", "note": "The methods disagree on the spin of RuCp⁻: in CCSD(T) the triplet, at the neutral's structure, is 0.06 eV below the relaxed quintet that is given, in electronic energy. The methods disagree on the spin of RuCp⁻: the triplet is lower in B2GP-PLYP-D3(BJ), by up to 0.09 eV. The relaxed RuCp⁻ is taken as the quintet in every method.", "ωB97M-V": 3.31, "PBE0-D3(BJ)": 3.25, "r²SCAN-D4": 3.16, "B2GP-PLYP-D3(BJ)": 3.71}, {"member": "e⁻ + NiCp(allyl) → NiCp⁻ + allyl", "note": "The singlet of NiCp⁻ lies too close to its triplet to be sure of its spin.", "ωB97M-V": 2.21, "PBE0-D3(BJ)": 2.13, "r²SCAN-D4": 2.6, "B2GP-PLYP-D3(BJ)": 2.66}, {"member": "e⁻ + PdCp(allyl) → PdCp⁻ (rearranged) + allyl", "note": "PdCp⁻ has 2 stretched or broken Pd–C bonds (3.37 Å). So this value isn't comparable with an intact ion's. ωB97M-V is 0.36 eV from CCSD(T) for this value, so the main value is unsure.", "ωB97M-V": 1.58, "PBE0-D3(BJ)": 1.64, "r²SCAN-D4": 1.74, "B2GP-PLYP-D3(BJ)": 1.84, "CCSD(T)": 1.93}], "agreement": {"margin": 0.05, "all methods": {"on_each_member's_sign": {"agree": 4, "disagree": 0}, "on_each_pair's_order": {"agree": 5, "disagree": 1}}, "PBE0-D3(BJ) against ωB97M-V": {"on_each_member's_sign": {"agree": 4, "disagree": 0}, "on_each_pair's_order": {"agree": 6, "disagree": 0}, "mean_difference": -0.0625, "mean_absolute_difference_as_percent_of_the_mean_size": 3.7, "mean_absolute_difference_in_changes_between_members_as_percent_of_their_mean_size": 12.3}, "r²SCAN-D4 against ωB97M-V": {"on_each_member's_sign": {"agree": 4, "disagree": 0}, "on_each_pair's_order": {"agree": 5, "disagree": 1}, "mean_difference": -0.01, "mean_absolute_difference_as_percent_of_the_mean_size": 11.5, "mean_absolute_difference_in_changes_between_members_as_percent_of_their_mean_size": 48.4}, "B2GP-PLYP-D3(BJ) against ωB97M-V": {"on_each_member's_sign": {"agree": 4, "disagree": 0}, "on_each_pair's_order": {"agree": 6, "disagree": 0}, "mean_difference": 0.318, "mean_absolute_difference_as_percent_of_the_mean_size": 12.8, "mean_absolute_difference_in_changes_between_members_as_percent_of_their_mean_size": 17.4}}}]}